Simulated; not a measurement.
{"formula": "Be2SnGeAs4", "space_group": "I-4", "property": "point defect", "of": {"defect": "Sb on Sn's site"}, "method": {"name": "r²SCAN supercell at one k-point, searched from several starting structures in PBEsol, corrected for its size, and set against HSE06's band edges", "program": "VASP 6.6.1, with our DFT code for the band edges and the permittivity, and pydefect 0.10.1 for the correction", "known_error": "Twenty donors' levels were 0.15 eV from measured ones on average, but the seven deeper than 0.1 eV were 0.4 off and the worst 1.4; formation energies were 0.5 eV off for Schottky and Frenkel pairs, nearly all in halides, and a like calculation of neutral oxygen vacancies was 0.8 eV off."}, "notes": ["Charges from +1 to −1 were calculated, in a supercell of 48 atoms whose images lie 10.3 Å apart. There, at one mean-value k-point, away from Γ, VASP relaxed seven defect structures with PBEsol, and then, with r²SCAN, the best at each charge that the defect held. A relaxation stops, often at its first step in the second functional, once it is predicted to gain under 4 meV more in the first or 8 meV in the second, and that gain is counted. One that runs out of steps may have up to 50 meV left. The size correction (after Kumagai and Oba) uses a static permittivity of 12.8 to 12.9 by axis.", "Only the nearest neighbours are listed, so longer bonds may be left out.", "The remaining notes are on the crystal's structure and ground state.", "With spin–orbit coupling a gap in r²SCAN is usually too narrow, so it needn't be nearer the real one than the gap without."], "caution": "Some of these results are doubtful; see the notes after them.", "values": {"host_band_gap_eV": 1.3, "stable_charges": [1, 0], "transition_levels": [{"charges": "+1/0", "above_valence_band_eV": 0.97, "below_conduction_band_eV": 0.33}], "formation_energy_with_fermi_level_at_valence_band_top_eV": {"+1": 0.13, "0": 1.1}, "formation_energy_with_fermi_level_in_mid_gap_eV": 0.78, "growth_for_these_energies": {"favours_the_defect": "most", "chemical_potentials_from_elements_at_0_K_eV": {"Sb": 0.0, "Sn": -0.29}, "in_equilibrium_with": ["the phases into which the crystal would decompose, in its place", "elemental Sb", "solid BeGeAs₂ from the Materials Project", "solid BeAs₂ (structure by analogy)"]}, "unpaired_electrons": {"+1": 0, "0": 1}}, "structure": {"cell": {"a": 5.509, "c": 11.079}, "sites": [["Be", "2a", 0, 0, 0], ["Be", "2c", 0, 0.5, 0.25], ["Sn", "2b", 0, 0, 0.5], ["Ge", "2d", 0, 0.5, 0.75], ["As", "8g", 0.21, 0.2363, 0.1298]], "relaxed_in": "r²SCAN", "starting_structure": "a calculated one from the Open Quantum Materials Database"}, "ground_state": {"method": "r²SCAN", "program": "our DFT code", "energy_above_hull_meV_per_atom": 11, "magnetic_order": "none"}, "notes_on_the_results": {"notes": ["Aligned by the mean electrostatic potential, HSE06's valence-band top lies 0.19 eV below r²SCAN's, and its conduction-band bottom 0.17 eV above r²SCAN's, whose gap is 0.94 eV with the supercell's settings. These values leave out spin–orbit coupling, which narrows the ground state's gap by 0.10 eV. Unless it is said below, a deep level stays put while those edges move, so its depth changes by that edge's shift.", "At a charge of 0 the electron has a wide orbital made of the band's own states, so that electron's energy is counted from the conduction-band bottom, and moves with it from r²SCAN to HSE06.", "At a charge of +1, it has 4 As at 2.61 Å, where Sn had 4 As at 2.59 Å. At a charge of 0, with one unpaired electron and 57% of the atoms' spin on four As and one Sb, it has 4 As at 2.65 Å, where Sn had 4 As at 2.59 Å.", "These energies put the crystal 11 meV per atom above its competing phases of other formulas, which is within the functional's error, so it is taken as level with them, which narrows the chemical potentials' range or fixes them.", "The following capture's numbers are only for information, and aren't settled, since a carrier has a wide orbital, which so small a cell confines. At a charge of 0 the defect can capture a hole from the valence-band top, which frees 0.97 eV. The atoms then move, by 1.1 amu^½ Å in mass-weighted distance, and give 0.08 eV to phonons, so the emission peaks at 0.89 eV. They relax too little within the cell for the phonons' energy to be told from noise, but by a classical estimate the band is 0.15 eV wide at half its height at 300 K. As it came, that energy is 28 meV, for a Huang–Rhys factor of 2.9, which is only for information. The two states' parabolas cross 2.4 eV up, which is the classical barrier to capture without light. Any error in HSE06's gap passes into these energies.", "At a charge of −1 the extra electrons spread widely from each of the search's usual starting structures that settled in PBEsol, whose conduction band lies too low. So three distorted starting structures were relaxed again at a k-point where that band lies 0.49 eV higher. None gave a settled structure with those electrons localised in the gap. A DX centre isn't ruled out.", "These further numbers aren't settled. A state at a charge of −1 isn't counted, since a carrier is too loosely held for this method to be trusted on its energy. If it is counted, then by r²SCAN's own states, at +1, 0 and −1, (0/−1) lies 0.09 eV below the conduction-band bottom. A carrier in a wide orbital is counted from its band edge there, and moves with it from r²SCAN to HSE06. The energy of so spread an electron depends on the cell. At its one k-point, the perfect crystal's lowest empty level lies 0.12 eV above the conduction-band bottom.", "The remaining notes are on the crystal's structure and ground state.", "At its size, the gap in r²SCAN is typically 20 to 40% too narrow, by our tests, and can be under half the real one."]}, "run_times": {"this_property": ["Our DFT code, r²SCAN single point (8 atoms, 4×4×4 k-mesh): 7 s on 4 vCPUs (AMD EPYC).", "Our DFT code, HSE06 single point with band energies (8 atoms, 5×5×5 k-mesh, bands at 2 k-points): 60 s on 16 vCPUs (AMD EPYC).", "Our DFT code, r²SCAN single point with band energies (8 atoms, 128 k-points, bands at 4 k-points): 23 s on 4 vCPUs (Intel Xeon).", "Our DFT code, r²SCAN DFPT Γ-point phonons, permittivity and Born charges with their ground state (8 atoms, 128 k-points, 432-point k-mesh for the density and further k-points of its own for the field's response): 59 s on 16 vCPUs (AMD EPYC).", "pydefect, finite-size charge corrections, 9 runs: 2 to 3 s each on 4 vCPUs (AMD EPYC), summing to 19 s.", "Its runs, timed or not, include those on the perfect crystal, and any on an element, but not those behind its hull of competing phases."]}}